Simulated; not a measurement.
{"material": "amorphous Si₇₀B₃₀ oxide", "family": "silicate glasses and oxynitrides", "design": {"base": "Si", "second": "B", "second_percent": 30, "third": null, "third_percent": 0, "fourth": null, "fourth_percent": 0, "nitrogen": 0}, "nominal_atomic_percent": {"B": 10.53, "O": 64.91, "Si": 24.56}, "method": "One cell of this glass, which learned potentials quenched from the melt and DFT then relaxed. One cell's values scatter about the glass's. Springs kept the hot anions from pairing. So fast a quench leaves more disorder than a real glass has, and the composition may really crystallise or unmix. VASP then calculated the cells in r²SCAN+rVV10 at one k-point, without spin. A cell counts as relaxed if no force is over 0.15 eV/Å. A learned potential proposes how the ions follow a strain or a field, and directions in which it slides are pinned. That can leave one cell's modulus a fifth too high. The moduli are Voigt's averages, an upper bound. Neighbours are counted within 1.32 times the cation's usual distance to its three nearest anions, and their means are over the cations. The mean bond length averages each kind of bond's median. The formation energy is from the elements' crystals and molecules, whose runs had their own cutoff and k-meshes, with no correction. The electrons' responses are plain r²SCAN's. The spectrum is of independent electrons on a finer mesh, with the empty bands raised by HSE06's shift. Tauc's line is fitted where α is 30,000 to 200,000 per cm, and no gap is given where it ends well below the cells' lowest transitions. The index is at 633 nm, from ε∞ in a finite field, with that spectrum's dispersion.", "check_against_measurements": {"summary": "Against measurements on dense films and bulk glasses of oxides and oxynitrides, this method's mean error, and its root-mean-square error in a change, were: density 1% low and 5% (45 cases); Young's modulus 18% low and 21% (29 cases); index 1% high and 3% (34 cases); dielectric constant κ 3% low and 37% (76 cases); Tauc gap 13% low and 23% (31 cases, and 1 with no value). Over amorphous materials of all sorts, they were 1% high and 2% for 50 bond lengths, and 1% high and 13% for 53 coordination numbers. No formation energy or thermal conductivity was compared.", "properties": {"density": {"bar": "met", "least_change_taken_as_resolved": "12%"}, "Young's modulus": {"bar": "missed, with an error in a change of 21% (23% among films), against a bar of 11% and 64% for predicting no change", "least_change_taken_as_resolved": "26%"}, "refractive index": {"bar": "missed, with an error in a change of 4.1% among films, against a bar of 3.5% and 19% for predicting no change", "least_change_taken_as_resolved": "7%"}, "dielectric constant κ": {"bar": "missed, with an error in a change of 37% (45% among films), against a bar of 15% and 90% for predicting no change", "least_change_taken_as_resolved": "57%"}, "Tauc gap": {"bar": "missed, with an error in a change of 23%, against a bar of 9% and 39% for predicting no change", "least_change_taken_as_resolved": "26%"}, "mean bond length": {"bar": "missed, with an error in a change of 2.7% among films, against a bar of 2% and 22% for predicting no change", "least_change_taken_as_resolved": "4%"}, "mean coordination number": {"bar": "missed, with an error in a change of 13% (15% among films), against a bar of 10% and 69% for predicting no change", "least_change_taken_as_resolved": "17%"}}}, "atoms_in_the_cell": {"B": 10, "O": 63, "Si": 24}, "density_g_per_cm3": 2.264, "youngs_modulus_gpa": 59.681, "mean_coordination": 3.706, "mean_bond_length_angstrom": 1.56, "formation_energy_ev_per_atom": -2.856, "static_dielectric_constant": 3.874, "refractive_index": 1.488, "tauc_gap_ev": 8.173, "bulk_modulus_gpa": 35.886, "shear_modulus_gpa": 24.403, "electronic_dielectric_constant": 2.191, "hse06_gap_between_levels_at_gamma_ev": 7.334, "failures": [], "structure_from_the_learned_potential": {"cubic_cell_side_angstrom": 10.957, "positions_angstrom": {"B": [[6.265, 9.655, 4.966], [0.454, 2.599, 2.398], [0.851, 2.908, 0.213], [7.787, 7.895, 9.221], [5.453, 7.078, 9.59], [7.896, 4.13, 10.448], [2.223, 8.184, 8.818], [7.446, 8.563, 0.401], [6.359, 1.501, 1.549], [7.739, 4.562, 6.438]], "O": [[9.698, 1.868, 8.974], [10.679, 3.672, 7.385], [4.728, 3.552, 8.75], [7.297, 3.493, 9.406], [6.168, 10.527, 6.016], [3.019, 0.064, 7.445], [2.853, 5.113, 7.712], [3.282, 5.199, 10.407], [6.254, 1.214, 0.212], [10.777, 10.627, 9.819], [5.316, 3.809, 3.66], [1.904, 1.981, 5.884], [0.058, 7.624, 1.127], [0.319, 0.05, 6.687], [5.001, 7.105, 10.882], [1.862, 7.545, 7.695], [6.444, 1.788, 4.858], [8.394, 8.331, 10.359], [9.609, 8.105, 3.274], [5.162, 8.879, 4.695], [8.5, 7.461, 8.165], [7.908, 10.94, 9.402], [1.43, 6.158, 5.685], [7.349, 7.621, 1.375], [7.41, 9.501, 4.191], [7.697, 5.473, 10.695], [10.3, 1.962, 5.269], [5.533, 6.339, 4.126], [10.574, 4.46, 4.851], [8.404, 3.429, 6.089], [0.612, 6.183, 3.229], [2.654, 7.39, 1.022], [9.205, 0.874, 0.474], [6.813, 5.179, 2.145], [3.779, 1.903, 4.312], [6.414, 7.947, 9.178], [4.993, 6.164, 8.699], [10.066, 2.352, 2.439], [6.643, 9.659, 0.385], [8.37, 5.729, 6.178], [9.004, 8.228, 5.798], [5.3, 1.431, 2.385], [0.898, 3.514, 1.434], [6.394, 1.835, 7.505], [1.357, 8.15, 9.858], [1.319, 1.804, 8.36], [6.542, 4.458, 7.075], [4.215, 5.532, 1.943], [6.483, 7.481, 6.345], [2.632, 0.066, 9.98], [9.286, 5.883, 1.92], [2.188, 4.136, 4.285], [8.731, 3.464, 0.349], [8.496, 0.586, 6.412], [3.895, 6.948, 6.068], [0.527, 3.573, 10.018], [3.444, 8.828, 8.864], [9.896, 10.364, 4.535], [0.988, 1.536, 0.283], [5.193, 10.732, 9.239], [1.361, 9.851, 0.886], [1.292, 1.978, 3.266], [7.513, 1.969, 2.118]], "Si": [[1.387, 8.263, 0.517], [8.903, 2.196, 1.341], [6.485, 10.857, 10.238], [2.301, 2.508, 4.417], [2.555, 6.426, 6.78], [0.067, 2.762, 8.678], [1.183, 0.03, 10.687], [6.927, 1.0, 6.205], [7.823, 6.065, 1.277], [5.233, 7.38, 5.31], [6.237, 3.298, 8.188], [9.383, 0.542, 9.856], [5.436, 5.238, 2.968], [8.048, 7.246, 6.63], [10.019, 3.401, 5.912], [5.274, 2.215, 3.822], [1.675, 0.913, 7.06], [8.964, 9.047, 4.406], [10.381, 6.95, 2.435], [9.986, 0.463, 5.751], [0.986, 5.227, 4.472], [3.924, 4.959, 8.919], [3.757, 6.287, 0.596], [3.634, 10.443, 8.864]]}}, "structure_relaxed_by_dft": {"cubic_cell_side_angstrom": 10.95, "positions_angstrom": {"B": [[6.26, 9.642, 4.967], [0.467, 2.607, 2.389], [0.861, 2.927, 0.203], [7.788, 7.893, 9.231], [5.445, 7.075, 9.597], [7.882, 4.136, 10.434], [2.222, 8.187, 8.809], [7.45, 8.569, 0.42], [6.358, 1.503, 1.547], [7.726, 4.549, 6.416]], "O": [[9.697, 1.874, 8.962], [10.669, 3.674, 7.361], [4.716, 3.543, 8.745], [7.289, 3.506, 9.384], [6.178, 10.499, 6.034], [3.028, 0.067, 7.436], [2.837, 5.113, 7.716], [3.277, 5.191, 10.41], [6.261, 1.226, 0.206], [10.774, 10.621, 9.809], [5.317, 3.79, 3.659], [1.906, 1.989, 5.881], [0.045, 7.631, 1.123], [0.327, 0.045, 6.689], [4.983, 7.1, 10.888], [1.853, 7.549, 7.687], [6.445, 1.763, 4.86], [8.398, 8.331, 10.368], [9.59, 8.087, 3.271], [5.155, 8.866, 4.696], [8.489, 7.453, 8.168], [7.906, 10.932, 9.387], [1.41, 6.145, 5.687], [7.342, 7.616, 1.384], [7.402, 9.497, 4.185], [7.676, 5.481, 10.69], [10.3, 1.949, 5.257], [5.526, 6.322, 4.138], [10.567, 4.442, 4.817], [8.394, 3.417, 6.059], [0.616, 6.186, 3.221], [2.635, 7.38, 1.028], [9.198, 0.883, 0.467], [6.807, 5.173, 2.15], [3.783, 1.891, 4.321], [6.41, 7.947, 9.198], [4.989, 6.155, 8.705], [10.071, 2.365, 2.423], [6.654, 9.671, 0.4], [8.367, 5.72, 6.18], [8.986, 8.228, 5.797], [5.301, 1.417, 2.387], [0.918, 3.528, 1.428], [6.391, 1.822, 7.511], [1.363, 8.162, 9.855], [1.325, 1.813, 8.349], [6.522, 4.44, 7.046], [4.209, 5.521, 1.954], [6.474, 7.466, 6.347], [2.63, 0.06, 9.964], [9.283, 5.87, 1.914], [2.192, 4.137, 4.279], [8.715, 3.469, 0.341], [8.502, 0.579, 6.421], [3.879, 6.939, 6.065], [0.527, 3.59, 9.999], [3.453, 8.821, 8.852], [9.897, 10.348, 4.532], [0.99, 1.551, 0.268], [5.195, 10.73, 9.241], [1.358, 9.855, 0.891], [1.307, 1.979, 3.254], [7.511, 1.976, 2.12]], "Si": [[1.377, 8.267, 0.519], [8.898, 2.205, 1.336], [6.487, 10.858, 10.233], [2.309, 2.507, 4.412], [2.536, 6.422, 6.777], [0.069, 2.773, 8.66], [1.185, 0.041, 10.68], [6.93, 0.986, 6.214], [7.815, 6.06, 1.282], [5.222, 7.371, 5.316], [6.225, 3.294, 8.177], [9.381, 0.544, 9.843], [5.431, 5.224, 2.977], [8.043, 7.236, 6.633], [10.01, 3.392, 5.888], [5.276, 2.197, 3.827], [1.683, 0.915, 7.053], [8.954, 9.038, 4.4], [10.373, 6.944, 2.428], [9.988, 0.453, 5.75], [0.983, 5.223, 4.461], [3.914, 4.953, 8.917], [3.743, 6.281, 0.611], [3.643, 10.436, 8.854]]}}, "run_times": ["melt and quench on the learned potential PET-MAD-S 1.6, 6 runs (97 to 102 atoms): 3,281 to 6,959 s each on 4 vCPUs (AMD EPYC, Intel Xeon).", "r²SCAN+rVV10 relaxation in VASP, 6 runs (97 to 102 atoms): 223 to 383 s each on 16 vCPUs (AMD EPYC, Intel Xeon).", "r²SCAN response to a field in VASP, 4 runs (97 atoms): 559 to 1,445 s each on 16 vCPUs (AMD EPYC, Intel Xeon).", "r²SCAN response to a field in VASP (again, by damped steps, as the Born charges had missed their sum rule), 3 runs (97 atoms): 922 to 2,147 s each on 16 vCPUs (AMD EPYC, Intel Xeon).", "r²SCAN+rVV10 force constants in VASP, 4 runs (97 atoms): 377 to 659 s each on 16 vCPUs (AMD EPYC, Intel Xeon).", "r²SCAN+rVV10 elastic constants in VASP, 5 runs (97 to 102 atoms): 643 to 1,314 s each on 16 vCPUs (AMD EPYC, Intel Xeon).", "HSE06 levels in VASP, 4 runs (97 atoms): 81 to 156 s each on 16 vCPUs (AMD EPYC, Intel Xeon).", "r²SCAN optical spectrum in VASP, 4 runs (97 atoms): 311 to 450 s each on 16 vCPUs (Intel Xeon).", "r²SCAN+rVV10 elastic constants in VASP, with no result: 606 s on 16 vCPUs (Intel Xeon)."]}